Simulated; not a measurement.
{"formula": "K2Tl2HgBr6", "space_group": "C2/m", "property": "Bader charges", "method": {"name": "r²SCAN+rVV10, with Bader's analysis of the density", "program": "our DFT code", "known_error": "In our tests on over 100 crystals, our DFT code's and VASP's mean charges of an element differed by 0.01 e in the median, and by about 0.3 e at most, in perchlorates, where our DFT code's match a calculation with all the electrons."}, "notes": ["A Bader charge is not an oxidation state: in a salt it's usually smaller, and in an alloy it also counts how the atoms share the space.", "Our own script averages the atoms' charges, and gives any maximum of the density on a bond between two like atoms of a non-metal or metalloid to those atoms.", "The values leave out spin–orbit coupling.", "The remaining notes are on the crystal's structure and ground state.", "Without spin–orbit coupling, the gap in r²SCAN+rVV10 of a halide of Tl or Pb is typically about 10% too narrow."], "structure": {"cell": {"a": 8.037, "b": 13.121, "c": 7.807, "beta": 109.48}, "sites": [["K", "4g", 0, 0.3393, 0], ["Tl", "4h", 0, 0.1825, 0.5], ["Hg", "2a", 0, 0, 0], ["Br", "4i", 0.2084, 0, 0.7616], ["Br", "8j", 0.2243, 0.149, 0.2231]], "relaxed_in": "r²SCAN+rVV10", "starting_structure": "a calculated one from the Alexandria database"}, "values": {"mean_charges_e": {"K": 0.84, "Tl": 0.68, "Hg": 0.77, "Br": -0.63}, "mean_basin_volumes_Å3": {"K": 21.7, "Tl": 33.2, "Hg": 21.6, "Br": 40.2}}, "ground_state": {"method": "r²SCAN+rVV10", "program": "our DFT code", "energy_above_hull_meV_per_atom": 59, "magnetic_order": "none"}, "notes_on_the_results": {"notes": ["The basins leave out 4% of the cell, where the density is under 0.001 electrons per bohr³."]}, "run_times": {"this_property": ["Our DFT code, r²SCAN+rVV10 single point with Bader charges (11 atoms, 96 k-points): 12 s on 16 vCPUs (Intel Xeon)."]}}